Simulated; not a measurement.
{"formula": "BaZr(IO3)6", "space_group": "P-1", "property": "band gap", "method": {"name": "HSE06, without phonons or spin–orbit coupling, but for the values that name the coupling", "program": "dft", "known_error": "In our tests on crystals other than halides to which it gave 4 to 6 eV, HSE06 missed 14 measured band gaps by 0.4 eV on average, nearly always too narrow, and 28 edges of absorption by as much, either way."}, "notes": ["HSE06's band edges were sought on its k-mesh, at points where the ground state's bands lie at or near their edges, and where its own levels pointed to a narrower gap. So a place that symmetry doesn't fix is usually taken from those bands, and is only rough.", "The change that spin–orbit coupling makes to the gap is from HSE06 made self-consistent with it.", "Coordinates of k are in the reciprocal axes of the conventional cell."], "values": {"band_gap_eV": 4.76, "gap_type": "indirect", "valence_top_at": "Γ", "conduction_bottom_at": "zone-boundary point k = (0, 0.5, −0.5)", "least_direct_gap_eV": 4.82, "least_direct_gap_at": "near k = (0.17, −0.5, 0.33)", "band_gap_with_spin_orbit_eV": 4.71, "least_direct_gap_with_spin_orbit_eV": 4.77}, "structure": {"cell": {"a": 7.807, "b": 7.81, "c": 14.816, "alpha": 90.86, "beta": 103.24, "gamma": 91.25}, "sites": [["Ba", "2i", 0.1866, 0.0519, 0.3957], ["Zr", "2i", 0.388, 0.4887, 0.8105], ["I", "2i", 0.0328, 0.5323, 0.3464], ["I", "2i", 0.153, 0.1043, 0.8438], ["I", "2i", 0.2168, 0.2446, 0.1289], ["I", "2i", 0.3087, 0.7439, 0.0175], ["I", "2i", 0.3361, 0.8463, 0.6516], ["I", "2i", 0.4666, 0.3347, 0.5796], ["O", "2i", 0.0783, 0.7448, 0.0109], ["O", "2i", 0.1066, 0.4092, 0.7665], ["O", "2i", 0.1198, 0.0516, 0.7216], ["O", "2i", 0.1466, 0.8731, 0.5573], ["O", "2i", 0.1473, 0.3607, 0.3076], ["O", "2i", 0.1748, 0.0583, 0.1924], ["O", "2i", 0.1942, 0.7053, 0.3543], ["O", "2i", 0.2382, 0.3486, 0.5197], ["O", "2i", 0.2445, 0.6577, 0.7013], ["O", "2i", 0.2538, 0.9035, 0.881], ["O", "2i", 0.2812, 0.1431, 0.033], ["O", "2i", 0.319, 0.584, 0.9269], ["O", "2i", 0.3599, 0.2312, 0.8582], ["O", "2i", 0.358, 0.5768, 0.1083], ["O", "2i", 0.4458, 0.3576, 0.6989], ["O", "2i", 0.4433, 0.2935, 0.1988], ["O", "2i", 0.4817, 0.1038, 0.5796], ["O", "2i", 0.4784, 0.7324, 0.5912]], "relaxed_in": "r²SCAN", "starting_structure": "a measured one from the Crystallography Open Database"}, "ground_state": {"method": "r²SCAN", "program": "dft", "energy_above_hull_meV_per_atom": 0, "band_gap_eV": 3.85, "band_gap_with_spin_orbit_eV": 3.8, "magnetic_order": "none"}, "run_times": {"this_property": ["HSE06 single point with band energies, 2 runs (52 atoms, 9 k-points): 65 s (bands at 3 k-points) and 1.8 min (bands at 10 k-points) on 32 vCPUs (Intel Xeon).", "HSE06+SOC single point with band energies (52 atoms, 9 k-points, bands at 3 k-points): 12 min on 32 vCPUs (Intel Xeon).", "Together these used 7.9 vCPU-hours."]}}